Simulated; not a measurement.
{"material": "amorphous SiO₂/largely crystalline HfO₂ with an oxide layer of Zr, at 10.9×10¹⁴ cations/cm²", "family": "thinner and thicker dipole layers between amorphous silica and largely crystalline hafnia", "design": {"dopant": "Zr", "codopant": null, "share": 50, "cations": 12}, "added_cations_1e14_per_cm2": {"Zr": 10.88}, "method": "Learned potentials made this structure. NEP89 quenched the two films, and PET-MAD relaxed them, and then, with every mass set to 25 u, melted the middle of the stack at 5000 K, held it at 3200 K for 4.5 ps, cooled it to 1400 K in 9 ps and then to 100 K, and relaxed it. r²SCAN at 500 eV (PAW, Γ point, dipole correction) then relaxed it for up to 12 steps, towards 0.12 eV/Å. Atoms tagged 0 stayed where the potentials put them, and those tagged 2 moved as one body. The undoped stacks' and crystalline oxides' values were calculated beforehand in the DFT code, with the same PAW files. A threshold shift is the vacuum step of a blank, which is the same stack with a layer of HfO₂, less this stack's. The blank's layer has as many cations as this one. What HSE06 adds to the blank is taken from a blank with eight. No cell was tested for whether bonds still join the silica to the hafnia.", "check_against_measurements": "At this dose the method failed its check. With La, Al and Y, mean shifts from the blank were 0.37 V off, where predicting no shift gives 0.29, though the three came out in the measured order. From the stack with no layer, which wasn't the check's zero, they were 0.20 V off. The measured values were interpolated or scaled from other doses, and the other elements and quantities are unchecked at this one. No measured shift was compared for Zr.", "limits": "There is no silicon channel, gate metal or fixed charge, and the layer was put at the interface by hand. The potentials have no explicit long-range electrostatics. PET-MAD's energies favour large dipoles more than r²SCAN's do, so it probably exaggerates differences between layers. The slab's free faces can set its gap. The melt's height is fixed by an assumed volume for each oxide, which the added thickness mostly repeats.", "note": "This is one small glass. Its step scatters from glass to glass by 0.6 to 1.2 V, depending on the layer, so only the mean of many is a prediction. A state's shares are as the DFT code divides it among the atoms, and another division would give other shares.", "zero_of_the_shifts": "The blank only adds HfO₂ to HfO₂, which should shift nothing, yet its vacuum step lies 0.41 ± 0.05 V from that of the stack with no layer, for an unknown cause. So the zero of these shifts is unsure by about that much, and those from the blank were mostly more negative than the measured ones. This layer's mean shift is negative from the blank and positive from the stack with no layer, so the calculation doesn't show which way it moves a threshold.", "threshold_shift_of_all_cells_V": {"mean": -0.118, "standard_error": 0.066, "cells": 128, "mean_from_the_stack_with_no_layer": 0.292}, "r2SCAN": {"vacuum_step_hafnia_less_silica_eV": -0.77, "slab_gap_eV": 3.231, "highest_filled_state_shares": {"O": 0.94, "Si": 0.0, "Hf": 0.05, "Zr": 0.0}, "lowest_empty_state_shares": {"O": 0.34, "Si": 0.01, "Hf": 0.03, "Zr": 0.63}, "threshold_shift_V": -0.516, "largest_force_left_eV_per_angstrom": 0.069, "dopants": {"Zr": {"effective_coordination_number": 5.37, "oxygen_bond_angstrom": 2.085, "share_of_its_oxygens_on_Si": 0.29, "share_of_its_oxygens_on_Hf": 0.6}}, "Si_O_Si_bridges": 42, "oxygens_on_one_Si": 12, "O_O_bonds": 0}, "structure_from_the_learned_potentials": {"cell_angstrom": [10.5, 10.5, 31.0], "elements": "O O Si Si Si Si O Si O O O Si O O O O O O O O Si Si Si Si O O O O O O O Si O O O O O O Si O Si O O O Si Si Si Si O O Si Si Si O O O Si O O O O O O Si Si Si O O O O O O Hf O O O Hf O Hf O O Hf Hf O Hf O O O O Hf O Hf Hf O O O O O O O O O O O O O O O O Hf O O Hf Hf O Hf O O O O Hf Hf Hf O Hf Hf Hf Hf O O O O O O Hf O O O O Hf Hf O O Hf Zr O O O O O Zr O O O O Zr O O O O O Zr Zr O Zr O Zr O Zr Zr O O O O Zr O O O Zr Zr", "tags": "010000111110011101010010010000100010011011011011111011111011000100110000112111222221222122211122112221212111111212222112121212211211222112112121111111111111111111111111111111111111", "positions_angstrom": [[1.488, 1.186, 7.205], [6.291, 10.374, 12.397], [5.208, 3.607, 6.549], [2.001, 6.512, 8.77], [0.108, 1.765, 7.9], [2.524, 10.424, 6.979], [4.505, 5.327, 13.628], [9.606, 2.508, 12.773], [5.427, 2.389, 11.99], [4.932, 7.492, 16.646], [8.665, 3.103, 11.627], [10.142, 4.735, 8.2], [2.964, 9.984, 8.498], [9.853, 8.148, 10.224], [4.756, 9.554, 10.448], [8.884, 1.524, 13.785], [0.076, 7.246, 5.406], [0.12, 4.328, 16.099], [6.92, 10.474, 6.418], [5.524, 7.764, 12.432], [5.449, 0.636, 6.752], [6.545, 5.991, 6.691], [4.184, 2.926, 11.063], [3.738, 6.014, 6.414], [5.057, 3.62, 8.166], [6.864, 3.802, 9.861], [7.717, 6.801, 5.935], [5.443, 2.107, 6.072], [2.614, 6.814, 5.582], [1.752, 9.341, 6.048], [1.918, 7.314, 10.208], [5.653, 4.68, 9.229], [9.348, 0.839, 7.39], [1.266, 7.563, 7.774], [7.317, 8.594, 10.881], [9.539, 5.99, 7.379], [3.376, 6.123, 7.999], [0.764, 8.037, 12.529], [3.426, 4.137, 13.599], [9.103, 8.836, 6.521], [5.901, 9.049, 11.533], [0.333, 1.665, 9.482], [10.342, 3.314, 7.419], [0.305, 1.683, 12.044], [8.139, 4.299, 10.683], [9.23, 7.217, 6.335], [5.404, 1.086, 12.976], [0.824, 3.784, 14.741], [4.519, 4.445, 10.411], [9.255, 4.611, 9.56], [0.14, 0.704, 10.766], [4.172, 0.146, 9.377], [0.833, 8.328, 10.924], [2.06, 4.748, 14.297], [1.493, 9.743, 14.597], [2.508, 7.377, 14.436], [1.162, 8.183, 14.098], [7.96, 9.428, 8.615], [3.896, 0.575, 13.218], [9.134, 0.084, 10.708], [6.523, 4.466, 6.123], [3.907, 4.44, 5.986], [3.986, 0.092, 6.232], [8.576, 9.18, 10.093], [1.427, 7.761, 6.157], [8.323, 10.082, 7.188], [3.072, 3.42, 12.175], [3.765, 1.62, 10.131], [5.176, 6.732, 6.224], [1.083, 5.178, 8.81], [6.45, 5.825, 8.342], [5.37, 0.556, 8.371], [7.383, 1.071, 21.484], [4.784, 9.762, 18.735], [7.474, 4.132, 23.772], [7.357, 6.19, 19.86], [3.277, 0.894, 18.093], [5.46, 4.848, 16.867], [7.475, 7.913, 25.151], [0.48, 6.666, 23.569], [3.975, 4.138, 23.781], [5.725, 5.249, 24.055], [3.973, 7.916, 25.157], [8.962, 5.522, 21.869], [5.725, 0.004, 24.064], [0.475, 4.137, 23.781], [9.224, 1.367, 25.544], [2.688, 10.469, 21.916], [2.224, 1.372, 25.551], [3.974, 2.668, 25.175], [5.725, 1.369, 25.541], [0.368, 5.868, 21.169], [4.11, 9.65, 20.831], [9.387, 10.023, 16.075], [2.225, 9.064, 25.588], [2.225, 3.816, 25.594], [9.756, 2.795, 18.133], [2.043, 2.724, 21.933], [9.221, 3.812, 25.593], [0.478, 9.391, 23.771], [3.967, 1.419, 23.588], [7.973, 8.93, 20.951], [2.223, 6.622, 25.535], [2.675, 5.011, 17.311], [7.473, 1.414, 23.586], [5.905, 5.426, 21.945], [0.91, 5.963, 19.131], [5.332, 7.919, 21.365], [6.077, 2.69, 21.514], [6.437, 6.337, 18.018], [1.967, 7.771, 17.056], [3.963, 6.667, 23.571], [7.192, 7.292, 21.546], [0.477, 7.914, 25.156], [5.727, 9.06, 25.583], [2.225, 0.01, 24.069], [7.475, 9.387, 23.765], [0.198, 7.934, 20.718], [0.311, 3.945, 20.361], [3.973, 9.391, 23.771], [4.104, 4.1, 18.454], [0.474, 2.667, 25.176], [3.874, 2.279, 21.62], [9.226, 6.617, 25.523], [7.329, 4.217, 20.969], [9.225, 5.248, 24.055], [2.224, 5.254, 24.06], [1.515, 7.919, 19.102], [5.644, 0.078, 21.919], [5.728, 3.814, 25.594], [2.387, 2.809, 18.552], [4.065, 0.111, 16.218], [5.723, 6.62, 25.522], [0.476, 1.419, 23.589], [7.475, 2.665, 25.172], [8.673, 2.777, 21.343], [9.284, 0.349, 22.004], [9.223, 9.057, 25.581], [8.211, 5.94, 16.866], [0.82, 4.005, 18.344], [9.226, 0.004, 24.064], [8.024, 0.683, 19.579], [7.473, 6.661, 23.567], [0.215, 2.109, 21.485], [3.23, 6.58, 16.098], [6.932, 3.711, 19.05], [7.23, 8.188, 17.617], [7.949, 6.639, 14.4], [3.985, 4.078, 20.492], [10.22, 8.862, 18.302], [4.057, 6.159, 21.148], [2.117, 9.811, 18.583], [10.005, 3.889, 13.694], [7.791, 2.904, 16.175], [7.572, 5.494, 11.644], [7.934, 2.194, 18.223], [3.966, 1.172, 20.006], [3.902, 2.965, 14.676], [4.756, 2.428, 17.453], [6.924, 0.691, 17.038], [6.112, 1.482, 14.401], [2.718, 0.909, 14.783], [5.689, 3.122, 15.729], [1.172, 9.936, 10.791], [6.412, 6.083, 13.127], [1.284, 2.284, 14.53], [8.521, 4.721, 15.339], [4.724, 6.034, 19.118], [8.476, 8.002, 15.921], [0.818, 9.644, 16.732], [0.37, 0.802, 20.072], [1.695, 0.925, 16.682], [10.441, 7.824, 15.148], [3.035, 7.854, 20.397], [5.643, 9.474, 17.006], [7.06, 9.244, 15.17], [6.808, 4.346, 14.363], [2.203, 5.613, 21.909], [9.634, 9.724, 20.146], [7.888, 0.612, 15.228]]}, "structure_after_r2SCAN": {"cell_angstrom": [10.5, 10.5, 31.0], "elements": "O O Si Si Si Si O Si O O O Si O O O O O O O O Si Si Si Si O O O O O O O Si O O O O O O Si O Si O O O Si Si Si Si O O Si Si Si O O O Si O O O O O O Si Si Si O O O O O O Hf O O O Hf O Hf O O Hf Hf O Hf O O O O Hf O Hf Hf O O O O O O O O O O O O O O O O Hf O O Hf Hf O Hf O O O O Hf Hf Hf O Hf Hf Hf Hf O O O O O O Hf O O O O Hf Hf O O Hf Zr O O O O O Zr O O O O Zr O O O O O Zr Zr O Zr O Zr O Zr Zr O O O O Zr O O O Zr Zr", "tags": "010000111110011101010010010000100010011011011011111011111011000100110000112111222221222122211122112221212111111212222112121212211211222112112121111111111111111111111111111111111111", "positions_angstrom": [[1.488, 1.186, 7.205], [6.278, 10.34, 12.353], [5.208, 3.607, 6.549], [2.001, 6.512, 8.77], [0.108, 1.765, 7.9], [2.524, 10.424, 6.979], [4.43, 5.295, 13.597], [9.561, 2.452, 12.715], [5.399, 2.365, 11.94], [4.851, 7.403, 16.544], [8.642, 3.033, 11.546], [10.142, 4.735, 8.2], [2.964, 9.984, 8.498], [9.851, 8.114, 10.148], [4.754, 9.532, 10.418], [8.816, 1.472, 13.709], [0.076, 7.246, 5.406], [0.029, 4.267, 16.017], [6.92, 10.474, 6.418], [5.491, 7.726, 12.386], [5.449, 0.636, 6.752], [6.545, 5.991, 6.691], [4.166, 2.922, 11.022], [3.738, 6.014, 6.414], [5.057, 3.62, 8.166], [6.863, 3.774, 9.817], [7.717, 6.801, 5.935], [5.443, 2.107, 6.072], [2.614, 6.814, 5.582], [1.752, 9.341, 6.048], [1.935, 7.306, 10.2], [5.653, 4.68, 9.229], [9.348, 0.839, 7.39], [1.266, 7.563, 7.774], [7.311, 8.546, 10.86], [9.539, 5.99, 7.379], [3.376, 6.123, 7.999], [0.675, 7.949, 12.462], [3.359, 4.099, 13.533], [9.103, 8.836, 6.521], [5.89, 9.008, 11.5], [0.32, 1.634, 9.479], [10.342, 3.314, 7.419], [0.294, 1.637, 12.03], [8.127, 4.267, 10.654], [9.23, 7.217, 6.335], [5.347, 1.041, 12.9], [0.754, 3.73, 14.672], [4.527, 4.46, 10.41], [9.253, 4.612, 9.552], [0.13, 0.661, 10.754], [4.172, 0.146, 9.377], [0.811, 8.293, 10.883], [1.988, 4.698, 14.233], [1.457, 9.651, 14.462], [2.469, 7.28, 14.317], [1.121, 8.087, 14.015], [7.96, 9.428, 8.615], [3.836, 0.526, 13.084], [9.13, 0.032, 10.719], [6.523, 4.466, 6.123], [3.907, 4.44, 5.986], [3.986, 0.092, 6.232], [8.57, 9.142, 10.08], [1.427, 7.761, 6.157], [8.323, 10.082, 7.188], [3.02, 3.411, 12.094], [3.742, 1.619, 10.093], [5.176, 6.732, 6.224], [1.083, 5.178, 8.81], [6.45, 5.825, 8.342], [5.37, 0.556, 8.371], [7.194, 0.882, 21.303], [4.651, 9.649, 18.6], [7.282, 3.935, 23.591], [7.216, 6.071, 19.725], [3.145, 0.764, 17.962], [5.278, 4.782, 16.71], [7.282, 7.716, 24.97], [0.287, 6.469, 23.388], [3.782, 3.941, 23.6], [5.532, 5.052, 23.874], [3.78, 7.719, 24.976], [8.782, 5.325, 21.705], [5.532, -0.192, 23.882], [0.282, 3.94, 23.6], [9.032, 1.17, 25.363], [2.442, 10.205, 21.756], [2.031, 1.175, 25.37], [3.782, 2.471, 24.994], [5.532, 1.172, 25.36], [0.181, 5.71, 21.013], [3.898, 9.477, 20.684], [9.315, 9.952, 15.95], [2.032, 8.867, 25.407], [2.032, 3.62, 25.413], [9.661, 2.636, 17.967], [1.866, 2.513, 21.768], [9.028, 3.615, 25.412], [0.285, 9.194, 23.59], [3.774, 1.222, 23.407], [7.768, 8.794, 20.788], [2.03, 6.425, 25.354], [2.55, 4.907, 17.207], [7.28, 1.217, 23.405], [5.727, 5.263, 21.772], [0.718, 5.814, 18.977], [5.144, 7.765, 21.23], [5.914, 2.52, 21.321], [6.31, 6.233, 17.895], [1.89, 7.629, 16.919], [3.77, 6.47, 23.39], [7.001, 7.154, 21.403], [0.284, 7.717, 24.975], [5.534, 8.863, 25.402], [2.032, -0.187, 23.888], [7.282, 9.19, 23.584], [0.015, 7.782, 20.542], [0.167, 3.782, 20.22], [3.78, 9.194, 23.59], [3.982, 3.978, 18.318], [0.282, 2.47, 24.995], [3.716, 2.157, 21.471], [9.033, 6.42, 25.342], [7.155, 4.068, 20.805], [9.032, 5.051, 23.874], [2.031, 5.057, 23.879], [1.344, 7.745, 18.93], [5.444, -0.085, 21.747], [5.535, 3.617, 25.413], [2.271, 2.673, 18.395], [3.978, 0.006, 16.079], [5.53, 6.423, 25.341], [0.284, 1.222, 23.408], [7.282, 2.468, 24.991], [8.49, 2.591, 21.08], [9.1, 0.17, 21.818], [9.031, 8.86, 25.4], [8.102, 5.825, 16.801], [0.703, 3.866, 18.216], [9.033, -0.193, 23.883], [7.843, 0.503, 19.401], [7.28, 6.464, 23.386], [0.035, 1.919, 21.306], [3.174, 6.439, 15.978], [6.771, 3.615, 18.867], [7.125, 8.095, 17.536], [7.897, 6.57, 14.358], [3.81, 3.94, 20.35], [10.064, 8.668, 18.088], [3.872, 6.01, 21.004], [1.963, 9.663, 18.427], [9.958, 3.836, 13.61], [7.685, 2.839, 16.089], [7.555, 5.455, 11.615], [7.832, 2.08, 18.124], [3.743, 1.008, 19.895], [3.833, 2.901, 14.564], [4.643, 2.308, 17.325], [6.835, 0.602, 16.911], [6.026, 1.411, 14.334], [2.647, 0.828, 14.666], [5.599, 3.044, 15.645], [1.166, 9.898, 10.779], [6.365, 6.024, 13.093], [1.226, 2.236, 14.488], [8.445, 4.635, 15.274], [4.607, 5.891, 18.993], [8.42, 7.932, 15.894], [0.741, 9.513, 16.594], [0.162, 0.63, 19.874], [1.61, 0.804, 16.538], [10.407, 7.759, 15.075], [2.864, 7.673, 20.211], [5.55, 9.381, 16.893], [7.002, 9.138, 15.085], [6.737, 4.279, 14.272], [2.015, 5.445, 21.74], [9.439, 9.544, 19.962], [7.809, 0.512, 15.119]]}, "run_times": ["melt and quench of 2 cells with the learned potential PET-MAD, 64 runs (180 atoms): 3,702 to 5,894 s each on 4 vCPUs (AMD EPYC, Intel Xeon).", "r²SCAN relaxation, 128 runs (180 atoms): 91 to 1,520 s each on 16 vCPUs (AMD EPYC, Intel Xeon).", "HSE06 single point, 4 runs (180 atoms): 464 to 622 s each on 16 vCPUs (AMD EPYC)."]}